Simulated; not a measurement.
{"formula": "K2Cu2HfS4", "space_group": "C2/m", "property": "spin–orbit splittings at the band edges", "method": {"name": "r²SCAN with spin–orbit coupling", "program": "dft", "known_error": "In our tests on 11 semiconductors with no atom heavier than tellurium, r²SCAN's split-off energies were typically 5% under the measured ones (in Carrier and Wei, arXiv:cond-mat/0403409), while its gaps are usually too narrow, and its spin splittings have had only one test against measurement (Sakano et al., arXiv:1205.3005)."}, "notes": ["The bands, and so the gap, were made self-consistent with spin–orbit coupling, with no atom moved.", "The crystal has an inversion, which with time reversal keeps every level twofold, so no band's spins are split.", "The remaining notes are on the crystal's structure and ground state.", "r²SCAN puts Cu's and Ag's filled d levels too high, so such a compound's gap is typically 0.6 to 1.1 eV too narrow, and can close."], "structure": {"cell": {"a": 13.888, "b": 3.781, "c": 7.462, "beta": 109.17}, "sites": [["K", "4i", 0.1361, 0, 0.5627], ["Cu", "4i", 0.3191, 0, 0.0132], ["Hf", "2a", 0, 0, 0], ["S", "4i", 0.1937, 0, 0.1769], ["S", "4i", 0.4825, 0, 0.225]], "relaxed_in": "r²SCAN", "starting_structure": "a calculated one, made by putting other elements into a structure from the Materials Project or the Crystallography Open Database and relaxing it with the learned potential PET-OMat"}, "values": {"r²SCAN_gap_without_the_coupling_eV": 0.28, "r²SCAN_gap_with_the_coupling_eV": 0.28, "valence_top_at": "Γ", "conduction_bottom_at": "Γ", "valence_spin_splitting_meV": 0, "valence_spin_splitting_coefficient_α_eV_Å": 0, "conduction_spin_splitting_meV": 0, "conduction_spin_splitting_coefficient_α_eV_Å": 0}, "ground_state": {"method": "r²SCAN", "program": "dft", "energy_above_hull_meV_per_atom": 0, "magnetic_order": "none"}, "notes_on_the_results": {"notes": ["Without the coupling, neither edge is a threefold level that lies clear of the other bands, so no split-off energy is given."]}, "run_times": {"this_property": ["r²SCAN+SOC single point with band energies (9 atoms, 96 k-points, with a search for the band edges over many further k-points): 27 s on 16 vCPUs (Intel Xeon)."]}}